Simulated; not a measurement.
{"series": "A free film of monoclinic (P2₁/c) ZrO2 with (111) faces, 8 layers of cations thick, bare", "what_changes": "the strain", "about": "These values are gathered from the members' own records, and the series may have further members that aren't given here. A pair of members is compared in the methods that have both. The methods disagree on it if two put it in opposite orders, each by more than any stated margin, and it's otherwise too close to tell if one is within that margin. Signs are counted likewise. A percentage is null where the mean size is within the margin. Agreement between methods doesn't show that they're right.", "quantities": [{"quantity": "the mean surface energy of its two faces, in J/m²", "methods_and_checks": ["Single points, in VASP unless another code is named, on r²SCAN+rVV10 structures that the learned potential PET-MAD searched, at 0 K with static nuclei. One-shot HSE06 is HSE06's energy and levels on r²SCAN+rVV10's orbitals, without self-consistency. r²SCAN+rVV10's bare surface energies, as means over Wulff shapes, against 17 measured on oxides, nearly all by calorimetry on powders: 28% off on average (our mark is 25%), and 7 are too large in size; the changes between them are 79% off (mark 50%), and 37 of 49 go the right way. This missed our marks. The measurements disagree too: monoclinic ZrO2 has 3.45 J/m² by its heat of solution (Radha et al., 2009), and 1.93 by that of adsorbing water (Drazin and Castro, 2015). r²SCAN+rVV10's shifts of the outer atoms, against 18 from diffraction on TiO2, Al2O3, MgO and ZnO: 64% off on average (our mark is 40%), and 12 are too large in size; 16 of 18 have the right sign. This missed our marks. A search with twice the effort, from another seed, found a lower form, by over 0.02 J/m², in 0 of 40 bare films that keep their phase. The largest gain was 0.00 J/m², or 0% of their mean surface energy. The records give the forms so found, but a film with no such start may have missed as much."], "members": [{"member": "at its crystal's own lattice", "r²SCAN+rVV10": 1.565, "r²SCAN": 1.34, "PBEsol": 1.282, "LDA": 1.52, "one-shot HSE06": 1.242}, {"member": "with its lattice free", "note": "A triplet of the film was tried, and didn't converge.", "r²SCAN+rVV10": 1.53, "r²SCAN": 1.314, "PBEsol": 1.235, "LDA": 1.432, "one-shot HSE06": 1.192}], "agreement": {"margin": 0.02, "all methods": {"on_each_member's_sign": {"agree": 2, "disagree": 0}, "on_each_pair's_order": {"agree": 1, "disagree": 0}}, "r²SCAN against r²SCAN+rVV10": {"on_each_member's_sign": {"agree": 2, "disagree": 0}, "on_each_pair's_order": {"agree": 1, "disagree": 0}, "mean_difference": -0.22, "mean_absolute_difference_as_percent_of_the_mean_size": 14.2, "mean_absolute_difference_in_changes_between_members_as_percent_of_their_mean_size": 25.7}, "PBEsol against r²SCAN+rVV10": {"on_each_member's_sign": {"agree": 2, "disagree": 0}, "on_each_pair's_order": {"agree": 1, "disagree": 0}, "mean_difference": -0.289, "mean_absolute_difference_as_percent_of_the_mean_size": 18.7, "mean_absolute_difference_in_changes_between_members_as_percent_of_their_mean_size": 34.3}, "LDA against r²SCAN+rVV10": {"on_each_member's_sign": {"agree": 2, "disagree": 0}, "on_each_pair's_order": {"agree": 1, "disagree": 0}, "mean_difference": -0.0715, "mean_absolute_difference_as_percent_of_the_mean_size": 4.6, "mean_absolute_difference_in_changes_between_members_as_percent_of_their_mean_size": 151.4}, "one-shot HSE06 against r²SCAN+rVV10": {"on_each_member's_sign": {"agree": 2, "disagree": 0}, "on_each_pair's_order": {"agree": 1, "disagree": 0}, "mean_difference": -0.331, "mean_absolute_difference_as_percent_of_the_mean_size": 21.4, "mean_absolute_difference_in_changes_between_members_as_percent_of_their_mean_size": 42.9}}}, {"quantity": "the film's energy over the compound's usual crystal, in meV per cation", "methods_and_checks": ["Single points, in VASP unless another code is named, on r²SCAN+rVV10 structures that the learned potential PET-MAD searched, at 0 K with static nuclei. One-shot HSE06 is HSE06's energy and levels on r²SCAN+rVV10's orbitals, without self-consistency. r²SCAN+rVV10's bare surface energies, as means over Wulff shapes, against 17 measured on oxides, nearly all by calorimetry on powders: 28% off on average (our mark is 25%), and 7 are too large in size; the changes between them are 79% off (mark 50%), and 37 of 49 go the right way. This missed our marks. The measurements disagree too: monoclinic ZrO2 has 3.45 J/m² by its heat of solution (Radha et al., 2009), and 1.93 by that of adsorbing water (Drazin and Castro, 2015). r²SCAN+rVV10's shifts of the outer atoms, against 18 from diffraction on TiO2, Al2O3, MgO and ZnO: 64% off on average (our mark is 40%), and 12 are too large in size; 16 of 18 have the right sign. This missed our marks. A search with twice the effort, from another seed, found a lower form, by over 0.02 J/m², in 0 of 40 bare films that keep their phase. The largest gain was 0.00 J/m², or 0% of their mean surface energy. The records give the forms so found, but a film with no such start may have missed as much."], "members": [{"member": "at its crystal's own lattice", "r²SCAN+rVV10": 301.8, "r²SCAN": 258.3, "PBEsol": 247.2, "LDA": 292.9, "one-shot HSE06": 239.5}, {"member": "with its lattice free", "note": "A triplet of the film was tried, and didn't converge.", "r²SCAN+rVV10": 294.9, "r²SCAN": 253.2, "PBEsol": 238.0, "LDA": 276.1, "one-shot HSE06": 229.8}], "agreement": {"margin": 3.0, "all methods": {"on_each_member's_sign": {"agree": 2, "disagree": 0}, "on_each_pair's_order": {"agree": 1, "disagree": 0}}, "r²SCAN against r²SCAN+rVV10": {"on_each_member's_sign": {"agree": 2, "disagree": 0}, "on_each_pair's_order": {"agree": 1, "disagree": 0}, "mean_difference": -42.6, "mean_absolute_difference_as_percent_of_the_mean_size": 14.3, "mean_absolute_difference_in_changes_between_members_as_percent_of_their_mean_size": 26.1}, "PBEsol against r²SCAN+rVV10": {"on_each_member's_sign": {"agree": 2, "disagree": 0}, "on_each_pair's_order": {"agree": 1, "disagree": 0}, "mean_difference": -55.8, "mean_absolute_difference_as_percent_of_the_mean_size": 18.7, "mean_absolute_difference_in_changes_between_members_as_percent_of_their_mean_size": 33.3}, "LDA against r²SCAN+rVV10": {"on_each_member's_sign": {"agree": 2, "disagree": 0}, "on_each_pair's_order": {"agree": 1, "disagree": 0}, "mean_difference": -13.8, "mean_absolute_difference_as_percent_of_the_mean_size": 4.6, "mean_absolute_difference_in_changes_between_members_as_percent_of_their_mean_size": 143.5}, "one-shot HSE06 against r²SCAN+rVV10": {"on_each_member's_sign": {"agree": 2, "disagree": 0}, "on_each_pair's_order": {"agree": 1, "disagree": 0}, "mean_difference": -63.7, "mean_absolute_difference_as_percent_of_the_mean_size": 21.4, "mean_absolute_difference_in_changes_between_members_as_percent_of_their_mean_size": 40.6}}}, {"quantity": "the film's gap, in eV", "methods_and_checks": ["Single points, in VASP unless another code is named, on r²SCAN+rVV10 structures that the learned potential PET-MAD searched, at 0 K with static nuclei. One-shot HSE06 is HSE06's energy and levels on r²SCAN+rVV10's orbitals, without self-consistency. The crystals' ionisation energies in HSE06, one-shot or self-consistent, against 9 from photoemission on oxides and GaN: 7% off on average (our mark is 10%), and 3 are too large in size; the changes between them are 71% off (mark 50%), and 24 of 27 go the right way. This missed our marks. A search with twice the effort, from another seed, found a lower form, by over 0.02 J/m², in 0 of 40 bare films that keep their phase. The largest gain was 0.00 J/m², or 0% of their mean surface energy. The records give the forms so found, but a film with no such start may have missed as much. One-shot gaps are wider than self-consistent ones by 10% in TiO2, 32% in CeO2, and within 5% of them in our other compounds that had both."], "members": [{"member": "at its crystal's own lattice", "r²SCAN+rVV10": 4.09, "one-shot HSE06": 5.28}, {"member": "with its lattice free", "note": "A triplet of the film was tried, and didn't converge.", "r²SCAN+rVV10": 4.12, "one-shot HSE06": 5.31}], "agreement": {"margin": 0.05, "one-shot HSE06 against r²SCAN+rVV10": {"on_each_member's_sign": {"agree": 2, "disagree": 0}, "on_each_pair's_order": {"agree": 0, "disagree": 0, "too_close_to_tell": 1}, "mean_difference": 1.19, "mean_absolute_difference_as_percent_of_the_mean_size": 29.0, "mean_absolute_difference_in_changes_between_members_as_percent_of_their_mean_size": null}}}, {"quantity": "the crystal's ionisation energy through the film's faces, as their mean, in eV", "methods_and_checks": ["Single points, in VASP unless another code is named, on r²SCAN+rVV10 structures that the learned potential PET-MAD searched, at 0 K with static nuclei. One-shot HSE06 is HSE06's energy and levels on r²SCAN+rVV10's orbitals, without self-consistency. The crystals' ionisation energies in HSE06, one-shot or self-consistent, against 9 from photoemission on oxides and GaN: 7% off on average (our mark is 10%), and 3 are too large in size; the changes between them are 71% off (mark 50%), and 24 of 27 go the right way. This missed our marks. A search with twice the effort, from another seed, found a lower form, by over 0.02 J/m², in 0 of 40 bare films that keep their phase. The largest gain was 0.00 J/m², or 0% of their mean surface energy. The records give the forms so found, but a film with no such start may have missed as much. One-shot gaps are wider than self-consistent ones by 10% in TiO2, 32% in CeO2, and within 5% of them in our other compounds that had both."], "members": [{"member": "at its crystal's own lattice", "r²SCAN+rVV10": 7.24, "one-shot HSE06": 7.96}, {"member": "with its lattice free", "note": "A triplet of the film was tried, and didn't converge.", "r²SCAN+rVV10": 7.23, "one-shot HSE06": 7.95}], "agreement": {"margin": 0.05, "one-shot HSE06 against r²SCAN+rVV10": {"on_each_member's_sign": {"agree": 2, "disagree": 0}, "on_each_pair's_order": {"agree": 0, "disagree": 0, "too_close_to_tell": 1}, "mean_difference": 0.72, "mean_absolute_difference_as_percent_of_the_mean_size": 10.0, "mean_absolute_difference_in_changes_between_members_as_percent_of_their_mean_size": null}}}]}